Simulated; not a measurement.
{"formula": "C20H16Cl2O4", "space_group": "P-1", "property": "refractive index and optical absorption", "method": {"name": "r²SCAN+rVV10 by independent particles, moved to HSE06's gap, without excitons, local fields, phonons or spin–orbit coupling", "program": "dft", "known_error": "In our tests on three crystals of molecules or rare-gas atoms the refractive index was 6 to 9% too high, partly because their relaxed cells are denser than the measured ones."}, "notes": ["Local fields, which are strong in a molecule or a molecular ion, would lower the index most along its bonds, and can halve the birefringence, though they hardly changed a carbonate's.", "The onsets rest on HSE06's gap, which is too narrow in such crystals, and leave out excitons, which lower a real edge and so take back much of that error, or reverse it. In our two tests, that gap lay 0.3 and 0.4 eV above the measured edge of absorption.", "The remaining notes are on the crystal's structure and ground state.", "In a crystal of molecules, the gap in r²SCAN+rVV10 was typically 35 to 45% narrower than by G₀W₀ in our tests."], "values": {"refractive_index_at_long_wavelengths": 1.82, "electronic_permittivity": 3.31, "refractive_index_at_589_nm": 1.89, "refractive_index_at_589_nm_by_polarisation": {"at 29° from a": 1.55, "at 24° from c": 1.88, "at 38° from b": 2.2}, "birefringence_at_long_wavelengths": 0.53, "birefringence_at_589_nm": 0.651, "abbe_number": 12, "onset_of_direct_absorption_at_1_per_μm_eV": 3.13, "onset_above_band_gap_eV": 0.0, "onset_of_direct_absorption_at_10_per_μm_eV": 3.45, "direct_absorption_at_589_nm_per_μm": 0, "efficiency_of_an_ideal_solar_cell_0.5_μm_thick_by_direct_absorption_percent": 3.2}, "structure": {"cell": {"a": 3.836, "b": 8.464, "c": 13.466, "alpha": 78.95, "beta": 86.91, "gamma": 76.59}, "sites": [["C", "2i", 0.0284, 0.0072, 0.4463], ["C", "2i", 0.1516, 0.1288, 0.385], ["C", "2i", 0.2528, 0.2692, 0.4156], ["C", "2i", 0.273, 0.1955, 0.9263], ["C", "2i", 0.3186, 0.1364, 0.8361], ["C", "2i", 0.3255, 0.3527, 0.9253], ["C", "2i", 0.416, 0.2285, 0.7469], ["C", "2i", 0.4262, 0.5186, 0.3511], ["C", "2i", 0.421, 0.4482, 0.8367], ["C", "2i", 0.4685, 0.3861, 0.7471], ["H", "2i", 0.0361, 0.0879, 0.5882], ["H", "2i", 0.1785, 0.1273, 0.3047], ["H", "2i", 0.1968, 0.1211, 0.995], ["H", "2i", 0.1976, 0.5924, 0.3863], ["H", "2i", 0.2918, 0.4006, 0.9952], ["H", "2i", 0.3573, 0.5161, 0.5938], ["H", "2i", 0.4503, 0.1793, 0.6775], ["H", "2i", 0.4639, 0.5701, 0.837], ["O", "2i", 0.2664, 0.2953, 0.501], ["O", "2i", 0.3319, 0.3723, 0.3328], ["Cl", "2i", 0.2561, 0.939, 0.835]], "relaxed_in": "r²SCAN+rVV10", "starting_structure": "a measured one from the Crystallography Open Database"}, "ground_state": {"method": "r²SCAN+rVV10", "program": "dft", "energy_above_hull_meV_per_atom": 241, "magnetic_order": "none"}, "notes_on_the_results": {"notes": ["Every transition is moved up by 0.75 eV, which makes the least direct gap 3.13 eV, as in HSE06. That is also its band gap.", "The transition across r²SCAN+rVV10's least direct gap, at Γ, is forbidden or nearly so: its Kane energy 2|p|²/m is under 0.01 eV. The first transition at that point whose mean Kane energy is 1 eV or more lies 0.34 eV higher.", "Some polarisation reaches 1 per μm at 3.13 eV, and at 5.14 eV all of them do, a spread of 2.00 eV. The first polarisation lies at 43° from b and the last at 32° from b, 70° apart.", "Up to 10 eV, the mean ε₂, smoothed by 0.1 eV, has peaks of 2.2 at 3.5 eV, 9.1 at 5.8 eV, 1.5 at 7.8 eV and 1.9 at 9.5 eV.", "Sunlight (AM1.5G) offers 1.2 mA/cm² above the band gap of 3.13 eV, of which a film 500 nm thick on a mirror, with no reflection at its front, absorbs 1.2. With only the radiative loss of a perfect absorber with that gap, a film's efficiency would be 3.2%.", "The remaining notes are on the crystal's structure and ground state.", "Its volume ends 6% smaller than in the measured structure from which it began. The calculation leaves out thermal and zero-point expansion."]}, "run_times": {"this_property": ["HSE06 single point with band energies (42 atoms, 24 k-points, bands at 5 k-points): 27 s on 16 vCPUs (AMD EPYC).", "r²SCAN+rVV10 single point with independent-particle optics (42 atoms, 42 k-points, 169 bands, k·p interpolation between the k-points): 30 s on 16 vCPUs (AMD EPYC).", "r²SCAN+rVV10 single point with independent-particle optics (42 atoms, 42 k-points, 1 k-point for the optics, 55 empty bands): 15 s on 16 vCPUs (AMD EPYC).", "Together these used 19 vCPU-minutes."]}}